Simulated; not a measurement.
{"formula": "Pb2MgWO6", "space_group": "Pnma", "property": "lattice thermal conductivity", "of": {"temperature_K": 300}, "method": {"name": "the phonons' Boltzmann equation with three-phonon, four-phonon and isotope scattering, and wave-like tunnelling between branches, on forces from r²SCAN", "program": "The DFT code, phono3py 4.13 and FourPhonon 1.3, with our own scripts for the force constants", "known_error": "In our test of r²SCAN near 300 K on 7 crystals with such strongly damped phonons, it was typically a factor of 1.4 from the measured value, and mostly too low."}, "notes": ["The conductivity is a mean over directions, for the perfect lattice as it is at 0 K, whether or not that survives to this temperature.", "The force constants were fitted to the forces in 36 randomly displaced supercells, with Born charges found by perturbation theory with r²SCAN.", "The strongest bonds set the cubic forces' share, which says little of a loosely held atom.", "The carriers' medians are weighted by the heat that each mode carries, and that of the free path needn't be the product of the other two. These medians follow whichever modes still carry the heat, so more scattering can raise them.", "Branches are counted from the lowest at each wavevector.", "The phonons' mesh has 105 wavevectors, and a listed mode's share of the heat is that of all its equivalent wavevectors together. The modes nearest Γ also stand for the longer waves that the mesh misses, so their shares, and those of the lowest frequencies, depend on the mesh.", "Tunnelling between branches is in the conductivity, and is left out of the shares of the heat and of the medians.", "Wavevectors q are in the reciprocal axes of the conventional cell.", "The vibrations are calculated without spin–orbit coupling, which can shift them with such heavy atoms.", "The remaining notes are on the crystal's structure and ground state.", "The gap in r²SCAN is typically 20 to 30% too narrow, by our tests."], "caution": "Some of these results are doubtful; see the notes after them.", "structure": {"cell": {"a": 11.493, "b": 7.916, "c": 5.738}, "sites": [["Pb", "8d", 0.1473, 0.0067, 0.2093], ["Mg", "4c", 0.3789, 0.25, 0.2462], ["W", "4c", 0.1135, 0.25, 0.7434], ["O", "4c", 0.0026, 0.25, 0.9845], ["O", "4c", 0.01, 0.25, 0.5055], ["O", "4c", 0.2358, 0.25, 0.0275], ["O", "4c", 0.2501, 0.25, 0.5406], ["O", "8d", 0.1341, 0.0102, 0.7732]], "relaxed_in": "r²SCAN", "starting_structure": "a measured one from the Crystallography Open Database"}, "values": {"conductivity_W_per_m_K": 1.2, "conductivity_by_axis_W_per_m_K": {"a": 0.92, "b": 1.6, "c": 1.2}, "isotopically_pure_conductivity_W_per_m_K": 1.2, "conductivity_in_100_nm_grains_W_per_m_K": 1.1, "conductivity_by_axis_within_one_100_nm_grain_W_per_m_K": {"a": 0.87, "b": 1.4, "c": 1.1}, "frequency_below_which_heat_is_carried_in_100_nm_grains_cm-1": {"50%": 54, "90%": 343}, "percent_of_heat_by_the_lowest_three_branches_in_100_nm_grains": 42, "lattice_thermal_diffusivity_mm2_per_s": 0.48, "isochoric_heat_capacity_MJ_per_m3_K": 2.57, "heat_carriers": {"median_free_path_nm": 6.7, "median_speed_km_per_s": 2.1, "median_lifetime_ps": 4.6, "percent_of_heat_capacity_that_carries_half_the_heat": 0.63}, "frequency_below_which_heat_is_carried_cm-1": {"50%": 41, "90%": 323}, "percent_of_heat_by_frequency_cm-1": {"0 to 50": 56, "50 to 100": 10, "100 to 150": 8, "150 to 200": 8, "200 to 250": 4, "250 to 300": 3, "300 to 350": 3, "350 to 400": 2, "400 to 450": 1, "over 450": 4}, "percent_of_heat_by_branch": {"1": 15, "2": 19, "3": 17, "4": 2, "5": 0, "6": 0, "7 to 120": 46}, "modes_that_carry_the_most_heat": [{"branch": 3, "at": "q = (0, 1/5, 0)", "equivalent_wavevectors": 2, "frequency_cm-1": 38, "speed_km_per_s": 3.9, "lifetime_ps": 13, "percent_of_heat": 7.5}, {"branch": 3, "at": "q = (0, 0, 1/7)", "equivalent_wavevectors": 2, "frequency_cm-1": 34, "speed_km_per_s": 3.5, "lifetime_ps": 16, "percent_of_heat": 7.2}, {"branch": 2, "at": "q = (0, 1/5, 0)", "equivalent_wavevectors": 2, "frequency_cm-1": 23, "speed_km_per_s": 2.5, "lifetime_ps": 21, "percent_of_heat": 4.9}, {"branch": 2, "at": "q = (1/3, 0, 1/7)", "equivalent_wavevectors": 4, "frequency_cm-1": 31, "speed_km_per_s": 2.1, "lifetime_ps": 13, "percent_of_heat": 3.9}, {"branch": 2, "at": "q = (0, 1/5, 1/7)", "equivalent_wavevectors": 4, "frequency_cm-1": 28, "speed_km_per_s": 2.1, "lifetime_ps": 13, "percent_of_heat": 3.7}, {"branch": 1, "at": "q = (0, 1/5, 0)", "equivalent_wavevectors": 2, "frequency_cm-1": 21, "speed_km_per_s": 2.3, "lifetime_ps": 19, "percent_of_heat": 3.7}, {"branch": 1, "at": "q = (1/3, 0, 0)", "equivalent_wavevectors": 2, "frequency_cm-1": 22, "speed_km_per_s": 2.1, "lifetime_ps": 14, "percent_of_heat": 3.0}, {"branch": 7, "at": "q = (1/3, 0, 1/7)", "equivalent_wavevectors": 4, "frequency_cm-1": 47, "speed_km_per_s": 2.6, "lifetime_ps": 5.5, "percent_of_heat": 2.6}], "heat_capacity_weighted_anharmonic_linewidth_percent_of_frequency": 6.3, "cubic_forces_at_classical_thermal_displacements_percent_of_harmonic": 15, "four_phonon_percent_of_heat_carrying_phonons_scattering": 13, "tunnelling_percent_of_conductivity": 42}, "ground_state": {"method": "r²SCAN", "program": "dft", "energy_above_hull_meV_per_atom": 0, "magnetic_order": "none"}, "notes_on_the_results": {"notes": ["The conductivity would be 10% higher without four-phonon scattering, and unchanged in the relaxation-time approximation.", "Our own correction for the longest sound waves, which phono3py's mesh samples poorly, gives 10% of the conductivity.", "The grains' walls are taken to scatter every phonon. The conductivity in grains includes 0.52 W/(m K) of tunnelling, which was calculated again with the walls' scattering added to the modes' widths. The values by axis within one grain include tunnelling.", "Tunnelling isn't calculated again for the mean values without four-phonon scattering and with one isotope of each element, but is held at 0.52 W/(m K).", "By the fitted force constants, the lowest optical mode at Γ is 38 cm⁻¹, with 89% of its kinetic energy on Pb; and the lowest mode of the waves that double the cell, at q = (1/2, 0, 0), is 30 cm⁻¹, moving the atoms mostly along b, with 84% of its kinetic energy on Pb and 11% on W. Under 40 cm⁻¹ the fit can be off by tens of cm⁻¹, and can hide a weak instability. A mode can be low because its atoms are heavy, so these shares needn't show which atom is held most loosely.", "At 300 K its phonons are strongly damped. Heat then also shifts their frequencies, which is left out, and can change the value by a third or more.", "A separate calculation of its harmonic spectrum, by frozen waves, found no imaginary mode at its own wavevectors."]}, "run_times": {"this_property": ["Drawing of randomly displaced supercells: 3 s on 4 vCPUs (AMD EPYC).", "r²SCAN single point, 40 runs: from 10 s (120 atoms, 2 k-points) to 2.5 min (200 atoms, 6 k-points) on 16 vCPUs, summing to 29 min.", "r²SCAN DFPT permittivity and Born charges with their ground state (40 atoms, 36 k-points, further k-points of its own for the field's response): 72 s on 16 vCPUs (Intel Xeon).", "phono3py and FourPhonon, phonon Boltzmann transport with three-phonon scattering and randomly sampled four-phonon processes, after a fit of force constants to given forces (40 atoms, 105 three-phonon q-points): 9.5 min on 16 vCPUs (AMD EPYC).", "Together these used 11 vCPU-hours."]}}